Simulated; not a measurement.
{"material": "amorphous B₀.₆Sc₀.₄O₁.₅ on GaN", "family": "amorphous insulators on GaN and silicon carbide", "design": {"channel": "GaN", "host": "B", "guest": "Sc", "share": 0.4, "nitrogen": 0}, "what": "band alignment of amorphous B₀.₆Sc₀.₄O₁.₅ on GaN(0001)", "method": "The line-up is the mean of 10 stacks in r²SCAN, and the insulator's edges are the median of 6 vibrating cells in dielectric-dependent PBE0. All were quenched with the learned potential PET-MAD. The channel's edges are HSE06's, with spin–orbit coupling. The code is our DFT code, but for the channel's lattice and spin–orbit shift and the permittivity, which are VASP's. The interfaces are abrupt, with no interlayer. A stack has a gap if r²SCAN gives it over 0.3 eV at its one k-point. The others are averaged in, and the barriers are unsound if they are the majority. The optical permittivity is from r²SCAN in VASP.", "check_against_measurements": {"summary": "Barriers for holes were compared with 18 photoemission values from three groups, mostly of simple oxides on GaN. A change of insulator within one group's values was 0.63 eV off, against 1.03 eV for predicting no change, but among the metal oxides alone it was hardly better than predicting no change. Barriers for electrons failed the same check (1.6 eV off, no better than no change), and oxynitrides, the interface's own dipole and the other properties are unchecked.", "properties": {"barrier for holes": {"bar": "missed, with an error in a change of 0.63 eV, where 0.5 was allowed and predicting no change gives 1.03", "least_change_taken_as_resolved": "0.65 eV"}}, "failed": {"barrier for electrons": "an error in a change of 1.63 eV, against a bar of 0.50 and 1.60 for predicting no change"}}, "known_limit": "Against 12 measured cases on GaN and SiC, ten of this method's conduction edges were within about 0.8 eV, as often high as low. MgO's was about 3 eV too low, and that of an oxide of Al and Ti 1.5 eV too high. So a change in the barrier for electrons between insulators was no better than predicting none.", "caveats": ["By our own rule, a cell is partly crystallised if its cations' strongest Bragg peak is over half a perfect crystal's. Glassy ones have 0.15 to 0.4 of it, and some lie between.", "The hybrid's gaps of these glasses can miss those of real films by about 2 eV either way. Silica's is 9.9 eV against a measured 8.9 (Afanas'ev and Stesmans, 2000), and MgO's barriers on GaN are 2.3 eV for holes and 0.1 for electrons, against a measured 1.2 and 2.8 (Supardan and colleagues, 2019)."], "percent_of_stacks_with_a_gap": 100.0, "channel_gap_ev": 3.154, "values": {"electron_barrier_ev": 3.169, "hole_barrier_ev": 1.434, "insulator_gap_ev": 7.757, "density_g_cm3": 2.461, "optical_permittivity": 2.789}, "standard_errors_of_sampling": {"electron_barrier_ev": 0.138, "hole_barrier_ev": 0.142, "insulator_gap_ev": 0.144, "density_g_cm3": 0.046, "optical_permittivity": 0.032}, "partly_crystallised_but_counted_with_the_rest": {"stacks": "0 of 10", "cells_of_the_glass": "0 of 6"}, "definitions": "The barrier for holes is the channel's valence edge less the insulator's, and that for electrons is the insulator's conduction edge less the channel's. By our own rule, the glass's valence edge passes over one filled level for every 20 anions, which in oxides usually puts it 0.2 to 0.7 eV under the highest, and with nitrogen can put it further. Its conduction edge passes over up to as many empty levels that are spread over fewer than ten atoms.", "run_times": ["r²SCAN and HSE06 on the channel's crystal in our DFT code (4 atoms): 11 s on 16 vCPUs (Intel Xeon).", "melt, quench and vibrations of the glass with PET-MAD, 6 runs (120 atoms): 2,357 to 3,299 s each on 4 vCPUs (AMD EPYC).", "r²SCAN relaxation of the glass in our DFT code, 6 runs (120 atoms): 150 to 556 s each on 16 vCPUs (AMD EPYC).", "levels of the glass in our DFT code, once with HSE06 and twice with dielectric-dependent PBE0, 6 runs (120 atoms): 279 to 596 s each on 16 vCPUs (AMD EPYC, Intel Xeon).", "melt and quench of the insulator on the channel with PET-MAD, 10 runs (302 atoms): 1,391 to 3,081 s each on 16 vCPUs (AMD EPYC, Intel Xeon).", "r²SCAN relaxation of the stack in our DFT code, 10 runs (392 atoms): 294 to 1,045 s each on 16 vCPUs (AMD EPYC, Intel Xeon)."]}